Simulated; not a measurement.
{"formula": "CuSeO3", "space_group": "P2_1/m", "property": "magnetic ground state among collinear orders", "method": {"name": "r²SCAN+U+rVV10 (U = 3 eV on Cu)", "program": "dft", "known_error": "It can choose the wrong order, or give one to a crystal that really has none, and on three antiferromagnets of divalent Cu in our tests, r²SCAN with a U made the strongest coupling 1.3 to 1.9 times the measured one. Its competing phases and elements may have used any of our builds. Put on one zero, their energies agreed within 0.13 meV per atom in nine of ten, but about one magnetic run in fifty ended in another state."}, "notes": ["The moments are spins alone, and a site's is that within a sphere whose radius is about 0.4 of its atom's shortest bond.", "A label such as O1 counts that element's sites, in the structure's order.", "In our tests on ten oxides and oxychlorides of divalent Cu, the gap in r²SCAN with a U missed measured ones by 0.4 eV on average, and was from 1.0 too narrow to 0.4 too wide."], "caution": "Some of these results are doubtful; see the notes after them.", "structure": {"cell": {"a": 3.591, "b": 6.045, "c": 6.432, "beta": 101.04}, "sites": [["Cu", "2a", 0, 0, 0], ["Se", "2e", 0.4099, 0.25, 0.6779], ["O", "2e", 0.3184, 0.25, 0.9431], ["O", "4f", 0.2964, 0.5275, 0.2827]], "relaxed_in": "r²SCAN+U+rVV10 (U = 3 eV on Cu)", "starting_structure": "a calculated one from the Alexandria database"}, "values": {"magnetic_order": "antiferromagnetic", "kind_of_order_is_decided_in_this_method": true, "net_moment_μB_per_formula_unit": 0.0, "site_moments_μB": {"Cu": [0.67, -0.67], "O1": [0.15, -0.15], "O2": [0.07, -0.07]}, "list_of_orders": [{"order": "the ground state's order (spins opposed in none of the Cu–Cu pairs at 3.02 Å, none at 3.59 Å and all at 6.44 Å)", "energy_meV_per_magnetic_atom": -1.9}, {"order": "parallel spins", "energy_meV_per_magnetic_atom": 0}, {"order": "spins opposed in none of the Cu–Cu pairs at 3.02 Å, all at 3.59 Å and none at 6.44 Å", "energy_meV_per_magnetic_atom": 1.2}, {"order": "spins opposed in none of the Cu–Cu pairs at 3.02 Å, all at 3.59 Å and all at 6.44 Å", "energy_meV_per_magnetic_atom": 3.0}, {"order": "spins opposed in all of the Cu–Cu pairs at 3.02 Å, all at 3.59 Å and none at 6.44 Å", "energy_meV_per_magnetic_atom": 6.4}]}, "measured": ["Measured on CuSeO3 (Pnma): saturation moment per atom 0.14 μB (powder, magnetometry)."], "ground_state": {"method": "r²SCAN+U+rVV10", "program": "dft", "energy_above_hull_meV_per_atom": 40}, "notes_on_the_results": {"notes": ["By their coarse meshes of k-points, the list's energies can be several meV off.", "The crystal lies 40 meV per atom above another structure of this formula, one from the Materials Project in space group Pbca.", "Spins are parallel out to 6.04 Å, and opposed in all of the Cu–Cu pairs at 6.43 Å and in all at 6.74 Å. The spins form alternating (001) layers, 6.3 Å apart.", "This is the lowest state found from 13 collinear starts. The list's distances and energies, per Cu, are from rougher runs with fewer k-points, on the structure relaxed from parallel spins. With the two compared states relaxed and with the full k-points, this state lies 1.9 meV per Cu below parallel spins. The list leaves out further states, from +3.7 up.", "The electrons with a U may settle in several states, and this is the lowest that a search found in this cell."]}}